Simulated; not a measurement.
{"film": "Ir", "face": "Ir(111)", "precursor": "Ir(CH2CHCH2)3", "co_reactants": ["NH3"], "about": "A calculated cycle of thermal atomic layer deposition (ALD), in growth on one face of the film itself, so it says nothing of nucleation on another material. Its values are calculated, and use a measurement only where they say so. The precursor and the process may never have been tried, and volatility wasn't calculated. * marks an adsorbed species, (g) a gas and (s) a solid. Formulas show which atoms are joined, and no multiple bonds.", "caveat": "In rev-vdW-DF2's tests of this slab with Cl, CO and an adatom, a finer k-mesh than the energies' moved an energy of adsorption by up to 0.02 eV (1.0%), a wider cell (where the site was the same) by 0.05 eV (2.3%), and more held layers by 0.06 eV (2.9%), where the percentages are of those energies' mean size.", "series": ["Thermal ALD on Ir(111) with NH3, in which the metal's precursor changes", "Thermal ALD on Ir(111) from Ir(CH2CHCH2)3, in which the co-reactant changes", "Thermal ALD from Ir(CH2CHCH2)3 and NH3, in which the film or its face changes"], "conditions": "Ir(CH2CHCH2)3 at 10 Pa for 2 s, then NH3 at 100 Pa for 10 s, each followed by 5 s in vacuum.", "method": {"slab": "The slab was cut from the crystal at rev-vdW-DF2's lattice (a = 3.859 Å), and is 11.1 Å thick, with its lowest 67% of atoms held.", "dft": "Plane-wave PAW DFT in our DFT code. Each adsorbed fragment and each step was calculated alone on a slab about 11 to 14 Å wide. Learned potentials proposed poses and paths, and rev-vdW-DF2 gave the structures and the adsorbates' harmonic vibrations. r²SCAN+rVV10, optB88-vdW and RPBE are single points on those. optB88-vdW is close kin to rev-vdW-DF2, so their agreement shows little. RPBE has no dispersion, and can leave a molecule unbound on those structures, which acts as a false barrier to its landing, so its kinetics means little for bulky precursors.", "network": "The steps were listed by rule: the loss of each ligand, the scissions of small fragments, chosen transfers of H and of ligands, and the ways to volatile products. A step outside that list may be faster. A metal complex or silane that any of our cycles doses is taken only in the pose in which it lands, even where a step makes it on the face. Some have a form that is lower by 0.2 to about 2 eV, so such a step can be far too slow. A larger ligand breaks down only by the one or two routes that a rough search with the learned potential PET-MAD found easiest, and takes H in one order. That choice matters: for one Ru precursor, adding other cycles' carbon fragments cut the growth 7 to 600 times, and the precursor's own deposition thousands of times.", "rates": "Harmonic transition-state theory, on the adsorbates' own modes less a saddle's lowest, with those under 50 cm⁻¹ raised to that, and ideal gases with their full entropy. There's no tunnelling, and equivalent paths count once. Diffusion and a molecule's landing in its adsorbed state are assumed to have no barrier. An atom joins or leaves a solid, with no barrier, as a bare adatom. On a flat face a lone one usually lies well above the solid, so the last ligand may leave more easily at a real step or island. A metal atom can also do so with one of the face's O, as at a kink, and in a further run with one halogen. Either can give etching, which may or may not be real. Where DFT's layers of a compound film's own elements, or of Al or Zn, gather into islands, atoms also pass straight between those and the solids, which can speed etching as well as growth, though a step's values are a lone adatom's. Other atoms first have to leave theirs.", "simulation": "Our own mean-field rate equations, with 15 sites a nm² and nothing fitted to measurements, ran from the clean face for up to 100 cycles. Residues can go on building up for thousands, so even a growth that isn't marked as still changing may later fall, or stop. By-products never return, one with a metal, Si or B but no C or H leaves no faster than its vapour pressure in that functional allows (where it isn't also a reactant, and the calculated solids and 100 Pa of O2 can make it up; RPBE's is often many powers of ten above the others', and can give false etching), and the face keeps its structure. In a cycle, residues stay on top and block the face, and a solid that their chemical potentials favour is only noted. The precursor was also run by itself, on the steps that all its cycles on this face share, and once more with its metal's carbides, nitrides, oxides and phosphides free to grow and one atomic layer of the film within reach. Any carbon of its own can also become graphite, with no barrier, in a third such run, and in no other. In those three its own O, and its N except on a nitride, are crowded as its other fragments are. No other solid has a surface of its own, so the model can miss the growth of an oxide that ends a real window. The cycles ended sooner only where they repeated exactly, or were very slow to integrate. Any others are marked as still changing if their deposit varied by over 5% plus 0.005 atoms a nm² in the last 30, unless they swing. A swing's mean can depend on the time steps. Bare foreign adatoms that are under 1e-20 a site name no solid, unless the face also holds islands of them, or bare carbon chains.", "crowding": "A fragment's binding weakens as in DFT's layers of it, or of one with the same two or more atoms other than H, and steeply beyond the densest, which a small cell can make too sharp for a large ligand. Any other, and NH3, is raised by the layer's spreading pressure times its van der Waals footprint, and if it's volatile by at most its binding. Any attraction in DFT's layers is left out, unless single atoms gather into islands. A gas with a calculated vapour pressure counts as volatile above 1e-4 Pa, a sharp switch that can itself start or stop the growth. Only this cycle's own layers lend their curves, so another cycle on this face may crowd the same fragment differently. A molecule that may lie on top of the layer takes almost no room, so one that evaporates slowly can pile up past a layer. A metal complex's saddle is raised as its reactants are, and any other by the mean of its two sides. There are no hydrogen bonds between unlike species, so NH3 and H2O are hindered too much. In 5678 of our rev-vdW-DF2 calculations of a fragment or a saddle in a layer of another, made after this rule was chosen, the mean rise was 0.52 eV, and 0.80 eV by this rule, whose mean error was 0.50 eV (77% of the rises' mean size). 40% of those layers were of O, CO, Cl or F, and 75% on pure metals. A full layer can jam, since a step's products need their whole size in it, which can give a false lack of growth. Growth can be very sensitive to those sizes: making one residue 7% smaller cut one cycle's a hundredfold, and giving fragments that differ only in H their own sizes, in place of one, moved some onsets by over 200 K, in several functionals alike. The model also assumes that H crowds only H, that bare metal atoms crowd only each other, that a co-reactant's own O, N, halogen, Si, B, Al or Zn species crowd only each other (but for O beside a halide or oxide precursor), and that all the rest crowd each other. In DFT's layers those groups do crowd each other. The assumption stands in for a real layer's defects and for reactions on top of it, so the groups' amounts can add up to more than a real face holds. One further run has a single group. Where a layer was calculated in two cells, and its lone fragment binds more strongly in the wider one than in the narrower, that gain is left out, as is any smaller repulsion."}, "checks_against_measurements": ["This model missed our pass mark against published processes (70% of each outcome right, and temperatures within 50 K, better than guessing their median and 75% in order). So did an earlier version, whose cases guided its changes. It ran at its own doses, on flat faces, and is fitted to no case, but wasn't built blind to any. Growth counted, self-limited or not, at any temperature that the paper tried, unless one foreign solid stayed favoured. The figures are rev-vdW-DF2's. Its new cases are too few for a pass. Of 6 processes that grew the metal, it grew it in 3, but all of those are just old cases with one more dose. In 6 that grew an oxide or a nitride, it grew no metal, but nothing else either. For 7 precursors, its temperatures of decomposition were a mean 219 K from the published ones (42% of the absolute temperature; +162 K with its sign), or 120 K (23%; +40 K) if their carbon can become graphite, against 85 K for guessing their median. Many of the published ones are only upper bounds, and one is disputed. On the old cases, which are no test of the changes, it grew the metal in 19 of the 24 that did (RPBE in 4, and rev-vdW-DF2 in 2 if every adsorbate crowds every other), and wrongly in 3 of the 11 that didn't. It was off by 78 K (16%; +58 K) in 18 lowest reported temperatures of growth, against 47 K for guessing, and by 267 K (50%; +255 K) in 8 of decomposition, or 126 K (24%; +37 K) with graphite, against 86 K. Temperatures outside 50 to 650 °C count as those ends, and without graphite 9 of the 15 precursors didn't decompose below 650 °C. Most of the processes that grew the metal burn the ligands of Ru, Rh or Ir, and none confirms the model's growth from a chloride, or of a silicide or an aluminide.", "Against the tabulated enthalpies of 26 whole reactions of 12 precursors (halides, carbonyls and RuO₄), for each molecule of precursor, the mean absolute error was 1.57 eV (47% of the mean size) in rev-vdW-DF2, 1.59 (47%) in r²SCAN+rVV10, 1.94 (57%) in optB88-vdW and 1.76 (52%) in RPBE. Every one was too far uphill in every method, so the methods' spread doesn't show this error. VASP repeated three of them in all but RPBE, and was a further 0.05 to 0.36 eV uphill (2% to 13% of the error). In rev-vdW-DF2, 93 differences between them of over 0.3 eV (5.1 on average) were 15% off, and 95% had the right sign. So rev-vdW-DF2 missed our pass mark (0.5 eV and 15%). For 3 that burn two precursors' ligands, the mean absolute error was 5.53 eV (8.9% of the mean size) in rev-vdW-DF2, 4.46 (7.1%) in r²SCAN+rVV10, 5.67 (9.1%) in optB88-vdW and 4.88 (7.8%) in RPBE. So rev-vdW-DF2 missed our pass mark (the same).", "Against 15 barriers of small molecules on Ru, Rh, Ir and NiAl, derived from measurements (three are those of functionals that match molecular beams, one of them RPBE), the mean absolute error was 0.41 eV (46% of the mean size) in rev-vdW-DF2, 0.50 (55%) in r²SCAN+rVV10, 0.35 (39%) in optB88-vdW and 0.16 (18%) in RPBE. On average rev-vdW-DF2 put the 7 from the gas 0.56 eV (77%) too low, the 5 splittings on the surface 0.29 eV (31%) too low and the 3 recombinations 0.28 eV (22%) too high. In rev-vdW-DF2, 29 differences between them of over 0.2 eV (0.87 on average) were 58% off, and 86% had the right sign. So rev-vdW-DF2 missed our pass mark (0.2 eV and 25%, with differences under 50% off and 85% right in sign). RPBE met it. Trends between faces are barely tested. No measured case had a halogen, a precursor or a large ligand, or was on Mo or a silicide.", "Against 9 binding energies of H, O and small molecules on Ru, Rh and Ir, derived from measurements, the mean absolute error was 0.33 eV (29% of the mean size) in rev-vdW-DF2, 0.49 (43%) in r²SCAN+rVV10, 0.33 (29%) in optB88-vdW and 0.29 (25%) in RPBE. In rev-vdW-DF2, all of them were too strong. RPBE's error is mostly that of NH₃ and two alkanes, which it binds too weakly or not at all. In rev-vdW-DF2, 7 differences between them of over 0.2 eV (0.61 on average) were 25% off, and 100% had the right sign. So rev-vdW-DF2 missed our pass mark (0.2 eV and 25%, with differences under 50% off and 85% right in sign). Trends between faces are barely tested. No measured case had a halogen, a precursor or a large ligand, or was on Mo or a compound."], "this_network": {"fragments": 48, "steps": {"with a saddle": 71, "with an estimated top": 4}, "layers": 12}, "how_steps_are_given": "Each functional's list is the reaction energy and the barrier (electronic, in eV), and log10 of the rate constant per second at 200, 300 and 400 °C. All are for the bare face, and count from reactants that lie apart, so crowding changes them. A rate is the constant times each reactant's coverage, and a landing's is for one site at its dose's pressure. The bonds and the prefactor are rev-vdW-DF2's, and the prefactor goes with the electronic barrier at 300 °C. The lists of fastest steps rank only scissions, chosen transfers and desorption, and not additions or most other reverse steps, which may be faster.", "cycle": {"simulation": "rev-vdW-DF2's at 375 °C", "outcome": "self-limited growth", "its last cycle's balance for each Ir atom, to two figures, without traces but with side reactions, which an endless supply of gas can make huge": "Ir(CH2CHCH2)3(g) + 15 NH3(g) → Ir(s) + 0.3 C2H2(g) + 8.4 HCN(g) + 26 H2(g) + 3.3 N2(g)", "route": "One closed route along that cycle's net flows, for one unit of Ir. Others run beside it, so its net reaction needn't be the balance.", "net": {"reaction": "Ir(CH2CHCH2)3(g) + 9 NH3(g) → Ir(s) + 9 HCN(g) + 33/2 H2(g)", "electronic energy, and free energy at 200, 300 and 400 °C with each gas at 1 bar, in eV": {"rev-vdW-DF2": [18.14, 4.64, 2.6, 0.52], "r²SCAN+rVV10": [20.44, 6.95, 4.91, 2.82], "optB88-vdW": [17.18, 3.69, 1.65, -0.44], "RPBE": [17.05, 3.56, 1.52, -0.57]}, "agreement": "The functionals agree on the sign at 300 °C, where they differ by up to 3.39 eV, or 127% of its mean size.", "by_other_methods": {"about": "Enthalpy at 298 K, partly from measurement. The gases and the solid's free atoms are in each method, in Gaussians, with rev-vdW-DF2's vibrations. The atoms condense by their elements' measured enthalpies of sublimation (CRC Handbook, 2000), and a compound forms from its elements in rev-vdW-DF2. It has no spin–orbit coupling, whose lowering of a heavy atom would put deposition further downhill. No rate or simulation uses it. Against the tabulated enthalpies of 12 reductions of gaseous halides and oxides by H₂, the mean absolute error was 0.46 eV (20% of the mean size) in ωB97M-V, 0.55 (23%) in ωB97M(2) and 0.35 (15%) in CCSD(T). So ωB97M-V missed our pass mark (0.5 eV and 15%). On the 26 reactions by which the slabs' methods were checked, the mean absolute error was 0.72 eV (21% of the mean size) in ωB97M-V, 0.85 (25%) in ωB97M(2) and 0.32 (9.4%) in CCSD(T). On the 3 that burn ligands, the mean absolute error was 1.68 eV (2.7% of the mean size) in ωB97M-V, 1.68 (2.7%) in ωB97M(2) and 0.32 (2.1%) in CCSD(T) (on the 1 that gave a value). No scored case had Rh or Ir.", "enthalpy_at_25_°C_eV": {"CCSD(T)": 14.18, "ωB97M-V": 15.27, "ωB97M(2)": 15.23}}}, "doses": [{"dose": "Ir(CH2CHCH2)3", "sum": "Ir(CH2CHCH2)3(g) → Ir(s) + 3 CHCHC* + 9/2 H2(g)", "steps": [{"step": "Ir(CH2CHCH2)3(g) → Ir(CH2CHCH2)3*", "rev-vdW-DF2": [-1.47, 0.0, 3.7, 3.6, 3.6], "r²SCAN+rVV10": [-1.8, 0.0, 3.7, 3.6, 3.6], "optB88-vdW": [-1.54, 0.0, 3.7, 3.6, 3.6], "RPBE": [0.05, 0.05, -2.1, -1.9, -1.8]}, {"step": "Ir(CH2CHCH2)3* → Ir(CH2CHCH2)2* + CH2CHCH2*", "note": "Its top isn't a converged saddle, but is held where a learned potential's was.", "rev-vdW-DF2": [-3.04, 0.26, 10.5, 10.9, 11.2], "r²SCAN+rVV10": [-3.44, 0.1, 12.3, 12.3, 12.4], "optB88-vdW": [-2.91, 0.38, 9.3, 9.9, 10.3], "RPBE": [-2.09, 1.09, 1.7, 3.6, 5.0], "log10_prefactor": 13.2}, {"step": "Ir(CH2CHCH2)2* → Ir(CH2CHCH2)(CH2CHCH)* + H*", "rev-vdW-DF2": [-0.34, 0.4, 9.6, 10.1, 10.5], "r²SCAN+rVV10": [-0.47, 0.34, 10.3, 10.7, 11.0], "optB88-vdW": [-0.29, 0.51, 8.4, 9.2, 9.7], "RPBE": [-0.25, 0.5, 8.5, 9.2, 9.8], "bonds_at_the_saddle": "C–H 1.48 Å", "log10_prefactor": 13.7}, {"step": "Ir(CH2CHCH2)(CH2CHCH)* → Ir(CH2CHCH2)* + CH2CHCH*", "rev-vdW-DF2": [0.07, 0.47, 8.6, 9.5, 10.1], "r²SCAN+rVV10": [0.1, 0.56, 7.7, 8.7, 9.5], "optB88-vdW": [0.12, 0.48, 8.5, 9.4, 10.1], "RPBE": [-0.21, 0.3, 10.5, 11.1, 11.5], "bonds_at_the_saddle": "Ir–C 2.75 Å", "log10_prefactor": 13.7}, {"step": "Ir(CH2CHCH2)* → Ir(CH2CHCH)* + H*", "rev-vdW-DF2": [0.27, 0.88, 4.0, 5.5, 6.5], "r²SCAN+rVV10": [0.2, 0.84, 4.5, 5.8, 6.8], "optB88-vdW": [0.33, 0.98, 3.0, 4.6, 5.7], "RPBE": [0.59, 1.18, 0.8, 2.8, 4.2], "bonds_at_the_saddle": "C–H 1.45 Å", "log10_prefactor": 13.2}, {"step": "Ir(CH2CHCH)* → Ir* + CH2CHCH*", "rev-vdW-DF2": [0.17, 0.84, 3.4, 4.9, 6.0], "r²SCAN+rVV10": [0.16, 0.88, 3.0, 4.6, 5.7], "optB88-vdW": [0.22, 0.88, 3.0, 4.6, 5.7], "RPBE": [0.46, 1.17, 0.0, 2.1, 3.6], "bonds_at_the_saddle": "Ir–C 2.78 Å", "log10_prefactor": 12.3}, {"step": "CH2CHCH2* → CH2CCH2* + H*", "rev-vdW-DF2": [-0.05, 0.4, 9.6, 10.1, 10.5], "r²SCAN+rVV10": [-0.11, 0.35, 10.1, 10.6, 10.9], "optB88-vdW": [0.02, 0.51, 8.5, 9.2, 9.7], "RPBE": [0.02, 0.49, 8.7, 9.4, 9.8], "bonds_at_the_saddle": "C–H 1.49 Å", "log10_prefactor": 13.6}, {"step": "CH2CCH2* → CH2CCH* + H*", "rev-vdW-DF2": [-0.16, 0.41, 9.6, 10.2, 10.6], "r²SCAN+rVV10": [-0.2, 0.37, 10.0, 10.5, 10.8], "optB88-vdW": [-0.1, 0.5, 8.6, 9.3, 9.8], "RPBE": [-0.1, 0.47, 8.9, 9.6, 10.1], "bonds_at_the_saddle": "C–H 1.45 Å", "log10_prefactor": 13.7}, {"step": "CH2CHCH* → CH2CHC* + H*", "times": "2", "rev-vdW-DF2": [-0.2, 0.31, 10.7, 11.1, 11.4], "r²SCAN+rVV10": [-0.25, 0.27, 11.2, 11.5, 11.8], "optB88-vdW": [-0.16, 0.38, 10.0, 10.6, 11.0], "RPBE": [-0.17, 0.35, 10.4, 10.9, 11.2], "bonds_at_the_saddle": "C–H 1.50 Å", "log10_prefactor": 13.9}, {"step": "CH2CCH* → CH2C* + CH*", "rev-vdW-DF2": [-0.63, 0.81, 4.8, 6.3, 7.3], "r²SCAN+rVV10": [-0.77, 0.75, 5.4, 6.8, 7.7], "optB88-vdW": [-0.58, 0.85, 4.3, 5.9, 7.0], "RPBE": [-0.63, 0.81, 4.8, 6.3, 7.3], "bonds_at_the_saddle": "C–C 2.22 Å", "log10_prefactor": 13.4}, {"step": "CH2CHC* → CHCHC* + H*", "times": "2", "rev-vdW-DF2": [0.11, 0.71, 6.8, 7.9, 8.7], "r²SCAN+rVV10": [0.0, 0.63, 7.6, 8.6, 9.3], "optB88-vdW": [0.18, 0.81, 5.6, 7.0, 7.9], "RPBE": [0.2, 0.8, 5.8, 7.1, 8.0], "bonds_at_the_saddle": "C–H 1.46 Å", "log10_prefactor": 14.1}, {"step": "CH2C* → CHC* + H*", "rev-vdW-DF2": [0.66, 1.44, -0.1, 2.3, 4.0], "r²SCAN+rVV10": [0.58, 1.46, -0.4, 2.0, 3.8], "optB88-vdW": [0.72, 1.5, -0.8, 1.7, 3.5], "RPBE": [0.75, 1.55, -1.3, 1.3, 3.1], "bonds_at_the_saddle": "C–H 1.60 Å", "log10_prefactor": 14.9}, {"step": "CHC* + CH* → CHCHC*", "rev-vdW-DF2": [0.0, 1.27, -0.5, 1.8, 3.4], "r²SCAN+rVV10": [0.08, 1.4, -1.9, 0.7, 2.5], "optB88-vdW": [-0.05, 1.25, -0.3, 2.0, 3.6], "RPBE": [-0.01, 1.27, -0.6, 1.8, 3.4], "bonds_at_the_saddle": "C–C 2.00 Å", "log10_prefactor": 13.0}, {"step": "2 H* → H2*", "times": "9/2", "rev-vdW-DF2": [0.96, 1.01, 4.0, 6.0, 7.3], "r²SCAN+rVV10": [1.18, 1.19, 2.2, 4.4, 6.0], "optB88-vdW": [0.88, 0.95, 4.7, 6.5, 7.8], "RPBE": [0.77, 0.93, 4.9, 6.7, 7.9], "bonds_at_the_saddle": "H–H 0.76 Å", "log10_prefactor": 14.9}, {"step": "H2* → H2(g)", "times": "9/2", "rev-vdW-DF2": [0.05, 0.05, 11.1, 11.0, 11.0], "r²SCAN+rVV10": [0.06, 0.06, 11.0, 10.9, 10.9], "optB88-vdW": [0.06, 0.06, 11.0, 10.9, 10.9], "RPBE": [-0.02, 0.0, 11.8, 11.6, 11.5], "log10_prefactor": 11.4}, {"step": "Ir* → Ir(s)", "reaction_energy_eV": {"rev-vdW-DF2": -1.83, "r²SCAN+rVV10": -1.93, "optB88-vdW": -1.73, "RPBE": -1.72}}]}, {"dose": "NH3", "sum": "3 CHCHC* + 9 NH3(g) → 9 HCN(g) + 12 H2(g)", "steps": [{"step": "CHCHC* → CHC* + CH*", "times": "3", "rev-vdW-DF2": [0.0, 1.27, 0.6, 2.9, 4.5], "r²SCAN+rVV10": [-0.08, 1.32, 0.2, 2.5, 4.1], "optB88-vdW": [0.05, 1.3, 0.4, 2.7, 4.3], "RPBE": [0.01, 1.29, 0.5, 2.8, 4.4], "bonds_at_the_saddle": "C–C 2.00 Å", "log10_prefactor": 14.1}, {"step": "NH3(g) → NH3*", "times": "9", "rev-vdW-DF2": [-1.3, 0.0, 5.3, 5.2, 5.2], "r²SCAN+rVV10": [-1.48, 0.0, 5.3, 5.2, 5.2], "optB88-vdW": [-1.28, 0.0, 5.3, 5.2, 5.2], "RPBE": [-0.74, 0.0, 5.3, 5.2, 5.2]}, {"step": "CHC* → CH* + C*", "times": "3", "rev-vdW-DF2": [-0.72, 0.72, 5.1, 6.4, 7.3], "r²SCAN+rVV10": [-0.79, 0.73, 5.1, 6.4, 7.3], "optB88-vdW": [-0.68, 0.74, 5.0, 6.3, 7.2], "RPBE": [-0.65, 0.76, 4.8, 6.1, 7.1], "bonds_at_the_saddle": "C–C 2.29 Å", "log10_prefactor": 12.8}, {"step": "NH3* → NH2* + H*", "times": "9", "rev-vdW-DF2": [0.3, 1.32, 0.7, 2.7, 4.2], "r²SCAN+rVV10": [0.25, 1.41, -0.3, 2.0, 3.6], "optB88-vdW": [0.33, 1.33, 0.5, 2.6, 4.1], "RPBE": [0.44, 1.38, 0.0, 2.2, 3.8], "bonds_at_the_saddle": "N–H 1.66 Å", "log10_prefactor": 14.3}, {"step": "NH2* → NH* + H*", "times": "9", "rev-vdW-DF2": [-0.21, 1.04, 3.8, 5.5, 6.6], "r²SCAN+rVV10": [-0.25, 1.05, 3.7, 5.4, 6.6], "optB88-vdW": [-0.19, 1.1, 3.2, 5.0, 6.2], "RPBE": [-0.15, 1.13, 2.9, 4.7, 6.0], "bonds_at_the_saddle": "N–H 1.36 Å", "log10_prefactor": 14.6}, {"step": "CH* → C* + H*", "times": "6", "rev-vdW-DF2": [0.47, 1.1, 2.6, 4.5, 5.8], "r²SCAN+rVV10": [0.37, 1.05, 3.2, 4.9, 6.2], "optB88-vdW": [0.5, 1.17, 1.9, 3.9, 5.3], "RPBE": [0.54, 1.17, 1.9, 3.9, 5.3], "bonds_at_the_saddle": "C–H 1.53 Å", "log10_prefactor": 14.2}, {"step": "NH* → H* + N*", "times": "9", "rev-vdW-DF2": [0.21, 1.19, 2.1, 4.1, 5.5], "r²SCAN+rVV10": [0.14, 1.21, 2.0, 4.0, 5.4], "optB88-vdW": [0.23, 1.24, 1.6, 3.7, 5.1], "RPBE": [0.23, 1.2, 2.1, 4.1, 5.5], "bonds_at_the_saddle": "N–H 1.41 Å", "log10_prefactor": 14.6}, {"step": "C* + N* → CN*", "times": "9", "rev-vdW-DF2": [0.52, 2.03, -7.8, -4.0, -1.4], "r²SCAN+rVV10": [0.6, 2.18, -9.3, -5.3, -2.5], "optB88-vdW": [0.37, 2.03, -7.7, -4.0, -1.4], "RPBE": [0.28, 1.96, -7.0, -3.4, -0.8], "bonds_at_the_saddle": "C–N 1.79 Å", "log10_prefactor": 13.8}, {"step": "CN* + H* → HCN*", "times": "9", "rev-vdW-DF2": [-0.1, 0.95, 2.7, 4.4, 5.6], "r²SCAN+rVV10": [0.01, 1.07, 1.4, 3.3, 4.7], "optB88-vdW": [-0.05, 1.04, 1.8, 3.6, 4.9], "RPBE": [-0.02, 1.02, 2.0, 3.8, 5.1], "bonds_at_the_saddle": "C–H 1.32 Å", "log10_prefactor": 12.8}, {"step": "HCN* → HCN(g)", "times": "9", "rev-vdW-DF2": [1.42, 1.42, 2.4, 5.0, 6.7], "r²SCAN+rVV10": [1.67, 1.67, -0.2, 2.8, 4.9], "optB88-vdW": [1.27, 1.27, 3.9, 6.2, 7.8], "RPBE": [0.67, 0.67, 10.3, 11.5, 12.3], "log10_prefactor": 17.4}, {"step": "2 H* → H2*", "times": "12", "values": "as above"}, {"step": "H2* → H2(g)", "times": "12", "values": "as above"}]}]}, "competing_reactions": {"fastest_steps_of_each_reactant_and_ligand": {"Ir(CH2CHCH2)3*": [{"step": "Ir(CH2CHCH2)3* → Ir(CH2CHCH2)2* + CH2CHCH2*", "values": "as above"}, {"step": "Ir(CH2CHCH2)3* → Ir(CH2CHCH2)2(CH2CCH2)* + H*", "rev-vdW-DF2": [-2.81, 0.48, 9.4, 10.1, 10.7], "r²SCAN+rVV10": [-3.15, 0.42, 10.0, 10.6, 11.1], "optB88-vdW": [-2.63, 0.5, 9.1, 9.9, 10.5], "RPBE": [-1.61, 0.49, 9.2, 10.0, 10.5], "bonds_at_the_saddle": "C–H 1.83 Å", "log10_prefactor": 14.3}, {"step": "Ir(CH2CHCH2)3* → Ir(CH2CHCH2)2(CH2CHCH)* + H*", "rev-vdW-DF2": [-2.65, 0.33, 9.6, 10.1, 10.5], "r²SCAN+rVV10": [-3.02, 0.24, 10.6, 10.9, 11.2], "optB88-vdW": [-2.44, 0.4, 8.8, 9.5, 10.0], "RPBE": [-1.4, 0.85, 4.1, 5.6, 6.6], "bonds_at_the_saddle": "C–H 1.40 Å", "log10_prefactor": 13.0}, {"step": "Ir(CH2CHCH2)3* → Ir(CH2CHCH2)3(g)", "rev-vdW-DF2": [1.47, 1.47, 2.5, 5.2, 7.1], "r²SCAN+rVV10": [1.8, 1.8, -1.0, 2.3, 4.6], "optB88-vdW": [1.54, 1.54, 1.8, 4.6, 6.6], "RPBE": [-0.05, 0.0, 13.0, 13.1, 13.1], "log10_prefactor": 18.1}], "NH3*": [{"step": "NH3* → NH3(g)", "rev-vdW-DF2": [1.3, 1.3, 2.8, 4.9, 6.5], "r²SCAN+rVV10": [1.48, 1.48, 0.9, 3.4, 5.2], "optB88-vdW": [1.28, 1.28, 3.1, 5.2, 6.7], "RPBE": [0.74, 0.74, 8.8, 9.9, 10.7], "log10_prefactor": 16.4}, {"step": "NH3* + NH* → 2 NH2*", "rev-vdW-DF2": [0.52, 1.02, 2.5, 4.2, 5.4], "r²SCAN+rVV10": [0.5, 1.08, 2.0, 3.7, 5.0], "optB88-vdW": [0.53, 1.02, 2.5, 4.2, 5.4], "RPBE": [0.59, 1.04, 2.4, 4.1, 5.3], "bonds_at_the_saddle": "N–H 1.23 Å, H–N 1.35 Å", "log10_prefactor": 13.2}, {"step": "NH3* + N* → NH2* + NH*", "rev-vdW-DF2": [0.1, 1.17, 1.1, 3.0, 4.4], "r²SCAN+rVV10": [0.11, 1.29, -0.1, 2.0, 3.5], "optB88-vdW": [0.1, 1.14, 1.4, 3.2, 4.6], "RPBE": [0.21, 1.19, 0.9, 2.8, 4.2], "bonds_at_the_saddle": "N–H 1.16 Å, N–H 1.60 Å", "log10_prefactor": 13.3}, {"step": "NH3* → NH2* + H*", "values": "as above"}], "CH2CHCH2*": [{"step": "CH2CHCH2* → CH2CCH2* + H*", "values": "as above"}, {"step": "CH2CHCH2* → CH2CHCH* + H*", "rev-vdW-DF2": [-0.1, 0.47, 8.6, 9.2, 9.7], "r²SCAN+rVV10": [-0.18, 0.43, 9.0, 9.6, 10.0], "optB88-vdW": [-0.02, 0.59, 7.3, 8.2, 8.8], "RPBE": [-0.01, 0.57, 7.5, 8.3, 8.9], "bonds_at_the_saddle": "C–H 1.47 Å", "log10_prefactor": 13.3}]}, "the_precursor_alone": {"about": "One dose and purge of the precursor on the clean face at 400 °C, in rev-vdW-DF2's simulation.", "gases_given_off_less_taken_up_per_nm2": {"H2(g)": 6.5, "Ir(CH2CHCH2)3(g)": -1.4, "C2H2(g)": 1.1}, "left_on_each_nm2": {"CHCHC*": 2.8, "C*": 0.86, "CH*": 0.49, "C2*": 0.38, "CHC*": 0.086}, "one_of_its_routes": "Ir(CH2CHCH2)3(g) → Ir(s) + 3 CHCHC* + 9/2 H2(g)", "steps": [{"step": "Ir(CH2CHCH2)3(g) → Ir(CH2CHCH2)3*", "values": "as above"}, {"step": "Ir(CH2CHCH2)3* → Ir(CH2CHCH2)2* + CH2CHCH2*", "values": "as above"}, {"step": "Ir(CH2CHCH2)2* → Ir(CH2CHCH2)(CH2CHCH)* + H*", "values": "as above"}, {"step": "Ir(CH2CHCH2)(CH2CHCH)* → Ir(CH2CHCH2)* + CH2CHCH*", "values": "as above"}, {"step": "Ir(CH2CHCH2)* → Ir(CH2CHCH)* + H*", "values": "as above"}, {"step": "Ir(CH2CHCH)* → Ir* + CH2CHCH*", "values": "as above"}, {"step": "CH2CHCH2* → CH2CCH2* + H*", "values": "as above"}, {"step": "CH2CCH2* → CH2CCH* + H*", "values": "as above"}, {"step": "CH2CHCH* → CH2CHC* + H*", "times": "2", "values": "as above"}, {"step": "CH2CCH* → CH2C* + CH*", "values": "as above"}, {"step": "CH2CHC* → CHCHC* + H*", "times": "2", "values": "as above"}, {"step": "CH2C* → CHC* + H*", "values": "as above"}, {"step": "CHC* + CH* → CHCHC*", "values": "as above"}, {"step": "2 H* → H2*", "times": "9/2", "values": "as above"}, {"step": "H2* → H2(g)", "times": "9/2", "values": "as above"}, {"step": "Ir* → Ir(s)", "values": "as above"}]}, "by_thermodynamics": {"about": "Each reactant's most favourable overall reaction by itself or with the film, whatever its rate, among the calculated solids and this network's gases, by rev-vdW-DF2's free energy at 300 °C.", "Ir(CH2CHCH2)3": {"reaction": "Ir(CH2CHCH2)3(g) → Ir(s) + 21/4 C(s) + 15/4 CH4(g)", "electronic energy, and free energy at 200, 300 and 400 °C with each gas at 1 bar, in eV": {"rev-vdW-DF2": [-5.59, -7.32, -7.64, -7.96], "r²SCAN+rVV10": [-5.74, -7.47, -7.79, -8.11], "optB88-vdW": [-5.63, -7.36, -7.69, -8.0], "RPBE": [-5.03, -6.76, -7.09, -7.4]}, "agreement": "The functionals agree on the sign at 300 °C, where they differ by up to 0.70 eV, or 9% of its mean size."}, "NH3": {"reaction": "NH3(g) → 3/2 H2(g) + 1/2 N2(g)", "electronic energy, and free energy at 200, 300 and 400 °C with each gas at 1 bar, in eV": {"rev-vdW-DF2": [0.84, -0.01, -0.12, -0.24], "r²SCAN+rVV10": [0.99, 0.14, 0.03, -0.09], "optB88-vdW": [0.77, -0.08, -0.19, -0.31], "RPBE": [0.8, -0.05, -0.16, -0.28]}, "agreement": "The functionals disagree on the sign at 300 °C, where they differ by up to 0.22 eV, or 176% of its mean size."}}, "decomposition_in_the_gas": {"method": "Single points in Gaussian bases in our DFT code, on PBE0-D3(BJ) structures, for the single steps that a search with the learned potential OrbMol-v2 found likeliest. Saddles have transition-state theory's rates, and bonds that break without one a ceiling, from rejoining at every collision. The rates are for 10 Pa of the vapour in 100 Pa of N2, and are forward ones alone, so less is lost where the products rejoin. Surfaces, chains and routes of several steps aren't counted, and can be far faster. Against 5 measured rates of silanes' and aluminium alkyls' eliminations at high pressure, the rates were off by a mean factor of 18.1 in ωB97M-V, 19.8 in PBE0-D3(BJ) and 86.0 in r²SCAN-D4. As free-energy barriers, in ωB97M-V, 8 differences between them of over 0.2 eV (0.68 on average) were 29% off, and 100% had the right sign. So ωB97M-V missed our pass mark (tenfold, with differences under 50% off and 85% right in sign). No transition metal's rate was checked, nor the slowing at low pressure. These rates aren't in the simulation.", "Ir(CH2CHCH2)3": {"no_result": "It isn't given here."}, "NH3": {"fastest_at_400_°C": "NH3 → NH2 + H", "log10 of a ceiling on the calculated channels' forward rate per second at 200, 300 and 400 °C": {"ωB97M-V": [-38.2, -29.6, -23.6], "PBE0-D3(BJ)": [-36.8, -28.6, -22.7], "r²SCAN-D4": [-36.3, -28.1, -22.3], "ωB97M(2)": [-38.4, -29.8, -23.8], "CCSD(T)": [-37.9, -29.4, -23.5]}}}}, "simulated_growth": {"about": "Simulated every 25 °C. Growth is the metal's atoms a nm² in the last cycle, and counts from 0.15. It's unlimited, as in chemical vapour deposition, if it's over 30 or if a dose of the precursor by itself still deposits over a quarter as much after 200 to 1,900 s of it, on the shared steps, which lack any traps or routes that this cycle's add. That deposit may then still be changing, by tenfold or more. What one reactant deposits otherwise is named at about that share, and etching is a net loss of the metal. Such rates assume an endless supply of gas. Self-limited growth needn't be saturated, since the cycle may clear the residues that stop a reactant by itself. A window is where growth is self-limited, the metal's share of the deposit is within 9 at.% of the film's, the precursor doesn't go on depositing with its residues, and no foreign solid is named. One is named only if it's favoured at the end of every dose (in unlimited growth, of the precursor's), among the elements and the incomplete set of compounds, nearly all binary, that were calculated. The face also has to hold over one atom a nm² of each of its foreign elements, even if only in whole ligands, so a solid may be favoured within a window too. Of several, the one that gains most for each of its atoms is named, though another may be more stable. Wherever growth passed those tests as self-limited, up to five cycles were also run with the precursor's dose 100 times as long, and likewise with that of any co-reactant with Al or Zn. The precursor's part of a deposit is its metal, and that co-reactant's is all the rest. Unless that part was then under 4.5 atoms a nm², or under 7.5 times the usual growth, whole runs followed with the dose 10 and 100 times as long, and one that swings gives its mean. A rise from one length to the next is steep if each usual dose's length adds over 0.15 atoms a nm², and over a quarter of the usual growth. Growth doesn't count as self-limited where that part passes 45 atoms a nm² (80 for the precursor on a metal, with a co-reactant of Si or B, or with one of Al or Zn where the precursor alone deposits under 0.15) with or after a steep rise, even if it then levels off. Where the hundredfold dose gave under 45, but over 13.5 and over 22.5 times the usual growth, a dose 1,000 times as long was run too, which counts only if its own rise is steep. All those runs start from the clean face, which a longer dose can poison sooner, so a rise can be missed. The amounts are given up to 400 °C, and not for the further runs. All four functionals put every checked deposition from a halide, a carbonyl or RuO4 too far uphill, by about half of its enthalpy's mean size, so a lack of growth, or etching, may be false even where they agree.", "doubt": "As the precursor lands, a ligand already lets go of much of its hold on the metal, so its binding includes that, and its first barriers aren't those of the whole molecule. Whether a search finds such a form is partly chance, and can make similar precursors' binding differ by over 2 eV. The precursor's carbon has no sink in the model's main runs, so any that stays shuts the face, and limits the growth by assumption. A lack of deposition by the precursor alone, or a window's upper end, is therefore no sign that it's stable. In the other limit, if its carbon can also become graphite with no barrier, which may be too easy, the precursor alone first goes on depositing at 200 °C in rev-vdW-DF2. Only bare C atoms and chains become graphite, so any other fragments can jam the face, and delay that by over 100 K. Whether rev-vdW-DF2 has a window rests on which adsorbates are assumed to crowd each other.", "rev-vdW-DF2": {"°C": [100, 150, 200, 250, 300, 350, 400], "Ir in a cycle": [0, 0, 0.011, 0.023, 0.31, 1.4, 1.5], "Ir from the precursor alone, with no sink for its carbon": [0, 0, 0.0084, 0.017, 0.035, 0.084, 0.23], "Ir from the precursor alone, if its residues can form solids, and its carbon graphite, with no barrier": [0, 0, 2.0, 4.4, 37, 570, 6700], "atoms a nm² in a cycle with longer doses of Ir(CH2CHCH2)3": {"375 °C": {"times as long": [1, 10, 100], "Ir": [1.4, 2.5, 13]}, "400 °C": {"times as long": [1, 10, 100], "Ir": [1.5, 3.2, 20]}}, "C left in broken ligands by its first dose": [9.0, 12, 12, 12, 12, 11, 10], "at_275_°C_where_the_cycles_give_no_growth": {"left_on_each_nm2": {"N*": 5.7, "CHCHC*": 3.4, "CH*": 0.96, "CN*": 0.08}, "most_limiting_step": "C* + N* → CN*, in the dose and purge of NH3. Its barrier on the bare face is 2.03 eV. Made ten times faster both ways, it raises the growth a few cycles later from 0.054 to 0.24, the most of 33 tried that pile up no residue. Over the last 20 of 200 more cycles the mean growth is 0.24 with that haste, and 0.054 without."}}, "r²SCAN+rVV10": {"outcomes": {"50 to 275 °C": "no growth of Ir, with solid C favoured", "300 to 650 °C": "unlimited growth, with solid C favoured"}, "°C": [100, 150, 200, 250, 300, 350, 400], "Ir in a cycle": [0, 0, 0.0066, 0.066, 0.33, 2.0, 2.3], "Ir from the precursor alone, with no sink for its carbon": [0.028, 0, 0, 0.026, 0.2, 0.69, 1.1], "Ir from the precursor alone, if its residues can form solids, and its carbon graphite, with no barrier": [0.028, 0, 0, 1.7, 4.9, 49, 570], "C left in broken ligands by its first dose": [8.7, 12, 13, 12, 12, 12, 12], "at_275_°C_where_the_cycles_give_no_growth": {"left_on_each_nm2": {"N*": 6.6, "CHCHC*": 3.8, "CH*": 0.94}, "most_limiting_step": "C2H2* → C2H2(g), in the dose and purge of Ir(CH2CHCH2)3. Its barrier on the bare face is 3.38 eV. Made ten times faster both ways, it raises the growth a few cycles later from 0.12 to 0.26, the most of 32 tried that pile up no residue. Over the last 20 of 200 more cycles the mean growth is 0.26 with that haste, and 0.12 without."}}, "optB88-vdW": {"outcomes": {"50 to 275 °C": "no growth of Ir, with solid C favoured", "300 to 325 °C": "self-limited growth, with solid C favoured", "350 to 375 °C": "self-limited growth", "400 to 650 °C": "unlimited growth, with solid C favoured"}, "°C": [100, 150, 200, 250, 300, 350, 400], "Ir in a cycle": [0, 0, 0, 0.019, 0.2, 1.4, 1.7], "Ir from the precursor alone, with no sink for its carbon": [0, 0, 0, 0.0094, 0.035, 0.14, 0.59], "Ir from the precursor alone, if its residues can form solids, and its carbon graphite, with no barrier": [0, 0.0062, 0.85, 4.1, 30, 450, 5000], "atoms a nm² in a cycle with longer doses of Ir(CH2CHCH2)3": {"325 °C": {"times as long": [1, 10, 100], "Ir": [0.8, 1.3, 6.5]}, "350 °C": {"times as long": [1, 10, 100], "Ir": [1.4, 2.5, 13]}, "375 °C": {"times as long": [1, 10, 100], "Ir": [1.5, 3.6, 24]}}, "C left in broken ligands by its first dose": [8.8, 12, 12, 12, 12, 11, 9.3], "at_275_°C_where_the_cycles_give_no_growth": {"left_on_each_nm2": {"N*": 5.5, "CHCHC*": 3.4, "CH*": 0.74, "CN*": 0.12}, "most_limiting_step": "C* + N* → CN*, in the dose and purge of NH3. Its barrier on the bare face is 2.03 eV. Made ten times faster both ways, it raises the growth a few cycles later from 0.044 to 0.21, the most of 31 tried that pile up no residue. Over the last 20 of 200 more cycles the mean growth is 0.21 with that haste, and 0.044 without."}}, "RPBE": {"outcomes": {"50 to 650 °C": "no growth of Ir"}, "°C": [100, 150, 200, 250, 300, 350, 400], "Ir in a cycle": [0, 0, 0, 0, 0, 0, 0], "Ir from the precursor alone, with no sink for its carbon": [0, 0, 0, 0, 0, 0, 0], "Ir from the precursor alone, if its residues can form solids, and its carbon graphite, with no barrier": [0, 0, 0, 0, 0, 0, 0], "C left in broken ligands by its first dose": [0, 0, 0, 0, 0, 0.0058, 0.012], "at_400_°C_where_the_cycles_give_no_growth": {"left_on_each_nm2": {"N*": 3.9}, "most_limiting_step": "Ir(CH2CHCH2)3* → Ir(CH2CHCH2)2(CH2CCH2)* + H*, in the dose and purge of Ir(CH2CHCH2)3. Its barrier on the bare face is 0.49 eV. Made ten times faster both ways, it raises the growth a few cycles later from 0.0013 to 0.012, the most of 28 tried that pile up no residue. Over the last 20 of 200 more cycles the mean growth is 0.012 with that haste, and 0.0013 without."}}, "rev-vdW-DF2, if every adsorbate crowds every other": {"50 to 325 °C": "no growth of Ir, with solid C favoured", "350 to 650 °C": "unlimited growth, with solid C favoured"}}, "one_simulated_cycle": {"about": "Cycle 3 of rev-vdW-DF2's simulation at 375 °C, on each nm². Only the largest amounts are given.", "doses": [{"dose": "Ir(CH2CHCH2)3", "gases_given_off_less_taken_up": {"H2(g)": 6.4, "HCN(g)": 1.6, "Ir(CH2CHCH2)3(g)": -1.4, "C2H2(g)": 0.43, "N2(g)": 0.0051}, "left_after_its_purge": {"N*": 3.1, "CHCHC*": 2.9, "C*": 0.75, "CH*": 0.58, "C2*": 0.17, "CHC*": 0.062}}, {"dose": "NH3", "gases_given_off_less_taken_up": {"H2(g)": 30, "NH3(g)": -22, "HCN(g)": 10, "N2(g)": 4.8}, "left_after_its_purge": {"N*": 4.8}}]}, "simulated_window_up_to_400_°C": {"rev-vdW-DF2": "350 to 400 °C", "r²SCAN+rVV10": "none", "optB88-vdW": "350 to 375 °C", "RPBE": "none", "agreement": "The functionals disagree on whether there is one.", "rev-vdW-DF2, if every adsorbate crowds every other": "none", "what the precursor's own deposition leaves of each window if its carbon can also become graphite with no barrier": {"rev-vdW-DF2": "none", "optB88-vdW": "none"}, "caveat": "Within rev-vdW-DF2's window, a long dose of the precursor by itself favours solid C. It might go on decomposing on that solid, which the model can't show, so a real window may end far lower.", "solids_within_a_cycle": "At 375 °C rev-vdW-DF2 favours solid C after Ir(CH2CHCH2)3, by 1.14 eV an atom. The model keeps such atoms on top, for another dose to remove, so a real film may be less pure, or that solid.", "self-limited growth, without the window's other conditions": {"rev-vdW-DF2": "300 to 400 °C", "r²SCAN+rVV10": "none", "optB88-vdW": "300 to 375 °C", "RPBE": "none"}}}